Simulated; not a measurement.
{"formula": "BaMn(BO3)2", "space_group": "R-3", "property": "infrared spectrum", "method": {"name": "r²SCAN+U (U = 1.7 eV on Mn), from the harmonic vibrations at Γ and the Born charges, with those charges from Berry phases, and with the electronic permittivity in HSE06", "program": "dft", "known_error": "In our tests of r²SCAN on 200 measured infrared and Raman lines of 41 crystals, half of the frequencies were within 1.6% and nine in ten within 7%, soft ones worst, but no intensity was compared with a measurement; none of those tests was on a magnet."}, "notes": ["In our tests HSE06's electronic permittivity was 5% below the measured one in MnO, and 7 to 25% below PBEsol+U's in four oxides.", "By symmetry, the optical modes are 4Ag + 4Eg, seen in Raman spectra alone; and 5Au + 5Eu, seen in infrared spectra alone.", "Only a few kinds of bond are examined in naming a mode's motion, so it may also stretch others.", "The lines are at their harmonic, transverse frequencies. Stability away from Γ wasn't calculated. Intensities are areas, averaged over directions and for a mole of the formula as it's written. A relative one has the largest as 100, and is null where symmetry forbids the line. Brackets give the direction of the field that is absorbed. Only the main shares of the kinetic energy are given.", "The remaining notes are on the crystal's structure and ground state.", "In our tests on oxides, the gap in r²SCAN with a U missed measured ones by 0.5 eV on average, and was about as often too wide as too narrow.", "r²SCAN+U can choose the wrong magnetic order, or give one to a crystal that really has none."], "caution": "The crystal's structure or ground state is in some doubt; see the notes after the results.", "values": {"infrared_active_lines": 10, "strongest_line_cm-1": 1184, "its_intensity_km_per_mol": 8598, "total_intensity_km_per_mol": 12440, "highest_polar_longitudinal_frequency_cm-1": 1367, "lines": [{"frequency_cm-1": 105, "symmetry": "Eu (⊥ c)", "relative_intensity": 2, "raman_active": false, "kinetic_energy": "Ba 54%, O 28%"}, {"frequency_cm-1": 126, "symmetry": "Au (∥ c)", "relative_intensity": 2, "raman_active": false, "kinetic_energy": "Ba 49%, O 40%"}, {"frequency_cm-1": 168, "symmetry": "Eg", "relative_intensity": null, "raman_active": true, "kinetic_energy": "O 91%", "motion": "shifts BO₃ groups"}, {"frequency_cm-1": 232, "symmetry": "Ag", "relative_intensity": null, "raman_active": true, "kinetic_energy": "O 96%", "motion": "turns BO₃ groups"}, {"frequency_cm-1": 279, "symmetry": "Eu (⊥ c)", "relative_intensity": 1, "raman_active": false, "kinetic_energy": "O 86%", "motion": "turns BO₃ groups"}, {"frequency_cm-1": 292, "symmetry": "Au (∥ c)", "relative_intensity": 0, "raman_active": false, "kinetic_energy": "O 82%", "motion": "turns BO₃ groups"}, {"frequency_cm-1": 400, "symmetry": "Eg", "relative_intensity": null, "raman_active": true, "kinetic_energy": "O 92%", "motion": "turns BO₃ groups"}, {"frequency_cm-1": 415, "symmetry": "Ag", "relative_intensity": null, "raman_active": true, "kinetic_energy": "O 71%, B 29%", "motion": "shifts BO₃ groups"}, {"frequency_cm-1": 427, "symmetry": "Eu (⊥ c)", "relative_intensity": 29, "raman_active": false, "kinetic_energy": "Mn 53%, O 43%", "motion": "stretches Mn–O"}, {"frequency_cm-1": 442, "symmetry": "Au (∥ c)", "relative_intensity": 3, "raman_active": false, "kinetic_energy": "Mn 61%, O 20%, B 18%", "motion": "stretches Mn–O"}, {"frequency_cm-1": 618, "symmetry": "Eg", "relative_intensity": null, "raman_active": true, "kinetic_energy": "O 89%", "motion": "bends BO₃ groups"}, {"frequency_cm-1": 624, "symmetry": "Eu (⊥ c)", "relative_intensity": 2, "raman_active": false, "kinetic_energy": "O 87%", "motion": "bends BO₃ groups"}, {"frequency_cm-1": 735, "symmetry": "Au (∥ c)", "relative_intensity": 4, "raman_active": false, "kinetic_energy": "B 69%, O 28%", "motion": "bends BO₃ groups"}, {"frequency_cm-1": 749, "symmetry": "Ag", "relative_intensity": null, "raman_active": true, "kinetic_energy": "B 67%, O 33%", "motion": "bends BO₃ groups"}, {"frequency_cm-1": 976, "symmetry": "Au (∥ c)", "relative_intensity": 0, "raman_active": false, "kinetic_energy": "O 99%", "motion": "stretches B–O symmetrically"}, {"frequency_cm-1": 977, "symmetry": "Ag", "relative_intensity": null, "raman_active": true, "kinetic_energy": "O 100%", "motion": "stretches B–O symmetrically"}, {"frequency_cm-1": 1184, "symmetry": "Eu (⊥ c)", "relative_intensity": 100, "raman_active": false, "kinetic_energy": "B 75%, O 25%", "motion": "stretches B–O antisymmetrically"}, {"frequency_cm-1": 1229, "symmetry": "Eg", "relative_intensity": null, "raman_active": true, "kinetic_energy": "B 73%, O 27%", "motion": "stretches B–O antisymmetrically"}]}, "structure": {"cell": {"a": 4.866, "c": 17.244}, "sites": [["Ba", "3a", 0, 0, 0], ["Mn", "3b", 0, 0, 0.5], ["B", "6c", 0, 0, 0.225], ["O", "18f", 0.0217, 0.4296, 0.8975]], "relaxed_in": "r²SCAN+U (U = 1.7 eV on Mn)", "starting_structure": "a calculated one from the Alexandria database"}, "ground_state": {"method": "r²SCAN+U", "program": "dft", "energy_above_hull_meV_per_atom": 21, "magnetic_order": "antiferromagnetic", "kind_of_order_is_decided_in_this_method": false}, "notes_on_the_results": {"notes": ["The Born charges, as means over directions and each element's atoms, are 2.91 for Ba, 4.20 for Mn, 2.61 for B and −2.06 for O. A line's dipole needn't follow from the mean Born charges, since their principal values run from 2.53 to 3.66 for Ba, from 2.96 to 4.82 for Mn, from 0.42 to 3.71 for B and from −3.53 to −0.93 for O.", "The remaining notes are on the crystal's structure and ground state.", "The magnetic order is undecided, since the lowest states are too close to rank with confidence.", "The gap depends on the order: in r²SCAN+U and on the same k-points, another state, with a net moment of 3.0 μB per formula unit, has a gap that is 0.08 eV narrower."]}, "run_times": {"this_property": ["r²SCAN+U finite-difference Γ-point phonons with their ground state (20 atoms, 98 k-points, spin-polarised): 2.3 min on 16 vCPUs (AMD EPYC).", "r²SCAN+U single point with Berry-phase polarisation, 11 runs (20 atoms, 6×6×6 k-mesh, spin-polarised): 14 to 46 s each on 16 vCPUs (AMD EPYC), summing to 6.9 min.", "HSE06 single point (20 atoms, 25 k-points, spin-polarised): 23 s on 16 vCPUs (AMD EPYC).", "HSE06 DFPT permittivity and Born charges with their ground state (20 atoms, 25 k-points, further k-points of its own for the field's response, spin-polarised): 2.3 min on 32 vCPUs (AMD EPYC).", "Together these used 3.8 vCPU-hours."]}}